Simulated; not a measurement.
{"formula": "NbB2", "space_group": "P6/mmm", "property": "vacancy", "of": {"defect": "Nb vacancy", "charge": 0}, "method": {"name": "r²SCAN supercell, relaxed in a fixed cell", "program": "dft", "known_error": "In 25 pure metals the vacancy's energy was 0.3 eV from the measured one on average and up to 1.1 eV off; no alloy or metallic compound was checked, and of magnetic compounds only two oxides, whose O vacancies were 0.3 and 0.9 eV too high."}, "notes": ["It is in a supercell of 81 atoms that repeats every 9.3 Å.", "In the compound the chemical potential of Nb is at most its element's, and wherever it is lower, the vacancy costs less by as much."], "structure": {"cell": {"a": 3.103, "c": 3.322}, "sites": [["Nb", "1a", 0, 0, 0], ["B", "2d", "1/3", "2/3", 0.5]], "relaxed_in": "r²SCAN", "starting_structure": "a calculated one from the Materials Project"}, "values": {"formation_energy_with_its_atom_put_in_its_element_eV": 1.32, "the_same_with_no_atom_moved_eV": 1.52, "element_as": "bcc Nb (space group Im-3m)", "change_of_net_moment_muB": 0.0}, "ground_state": {"method": "r²SCAN", "program": "dft", "energy_above_hull_meV_per_atom": 0, "magnetic_order": "none"}, "notes_on_the_results": {"notes": ["Relaxing moves the nearest atoms: 12 B by 0.05 Å inwards on average.", "A learned potential (PET-OMat) gave DFT its first guess, and found no other low minimum by pushing the atoms around this vacancy."]}, "run_times": {"this_property": ["The learned potential PET-OMat, relaxations of a supercell with a vacancy (80 atoms, 1 defect position): 30 s on 16 vCPUs (AMD EPYC).", "r²SCAN relaxation in a fixed cell, 2 runs (3×3×3 k-mesh): 44 s (81 atoms, 4 steps) and 63 s (80 atoms, 6 steps) on 16 vCPUs.", "r²SCAN single point, 4 runs (80 atoms): from 16 s (3×3×3 k-mesh) to 60 s (3×3×3 k-mesh, spin-polarised) on 16 vCPUs, summing to 2.7 min.", "r²SCAN single point, 2 runs (3 atoms): 1 s (9×9×9 k-mesh) and 3 s (7,938 k-points) on 4 vCPUs (AMD EPYC).", "Together these used 80 vCPU-minutes.", "Its runs, timed or not, include those on the perfect crystal, but not any shared ones behind its element's energy."]}}